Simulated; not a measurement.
{"formula": "Sr2CdTcO6", "space_group": "P-1", "property": "plasma frequency and Fermi velocity", "method": {"name": "r²SCAN", "program": "The DFT code and BoltzTraP2 26.3.1", "known_error": "In our tests on 28 metals, its plasma frequencies missed the measured ones by 13% in the median and were mostly too high, most of all in the magnets Fe and FeSn, at 1.7 and 2.6 times the measured."}, "notes": ["BoltzTraP2 interpolated the bands from 2052 irreducible k-points. The sums over the Fermi surface are at 300 K, without spin–orbit coupling. The plasma frequency is Drude's, unscreened. All electrons are taken to have one mean free path λ, which isn't calculated. Correlations that make electrons heavier are left out.", "These are the figures of the magnetic order that is given, and can change much with that order.", "The remaining notes are on the crystal's structure and ground state.", "Without a U, r²SCAN can turn an insulating oxide or halide with moments into a metal.", "r²SCAN can give a metal moments that are too large, or that the real one lacks, and can choose the wrong order."], "caution": "Some of these results are doubtful; see the notes after them.", "values": {"plasma_frequency_eV": 0.29, "rms_fermi_velocity_1e5_m_per_s": 0.74, "resistivity_times_mean_free_path_1e-16_ohm_m2": 470, "lowest_plasma_frequency_eV": 0.25, "highest_plasma_frequency_eV": 0.32, "resistivity_times_mean_free_path_along_best_axis_1e-16_ohm_m2": 398, "resistivity_times_mean_free_path_along_worst_axis_1e-16_ohm_m2": 584, "spin_polarisation_of_current_percent": 100}, "structure": {"cell": {"a": 5.705, "b": 5.713, "c": 5.781, "alpha": 119.05, "beta": 90.74, "gamma": 119.6}, "sites": [["Sr", "2i", 0.2496, 0.4886, 0.734], ["Cd", "1a", 0, 0, 0], ["Tc", "1f", 0.5, 0, 0.5], ["O", "2i", 0.213, 0.9949, 0.6761], ["O", "2i", 0.2867, 0.9231, 0.191], ["O", "2i", 0.3117, 0.5368, 0.3205]], "relaxed_in": "r²SCAN", "starting_structure": "a calculated one from the Alexandria database"}, "ground_state": {"method": "r²SCAN", "program": "dft", "energy_above_hull_meV_per_atom": 23, "magnetic_order": "ferromagnetic", "kind_of_order_is_decided_in_this_method": false}, "notes_on_the_results": {"notes": ["The plasma frequency is 0.32 eV at 9° from the normal to the bc plane, 0.29 at 16° from the normal to the ab plane and 0.25 at 13° from b, with a root mean square of 0.29.", "The resistivity times λ is 398 × 10⁻¹⁶ Ω m² at 19° from the normal to the bc plane, 464 at 16° from the normal to the ab plane and 584 at 18° from b, with a harmonic mean of 470.", "The mean plasma frequency is 0.29 eV for the majority spin and 0.00 eV for the minority spin, which add in squares. In these sums the two spins have 0.08 and 0.00 states per eV and atom. With one relaxation time, the current's spin polarisation is 100%, in favour of the majority spin.", "In this method it has few carriers, whose number rests on a slight overlap of the bands, so these figures are only rough.", "The remaining notes are on the crystal's structure and ground state.", "The crystal's relaxation began in space group R-3 with 10 atoms in the primitive cell, and didn't keep that symmetry.", "The magnetic order is undecided, since the lowest states are too close to rank with confidence."]}, "run_times": {"this_property": ["r²SCAN single point with band energies, 6 runs (10 atoms, 9×9×9 k-mesh, spin-polarised): from 48 s (bands at 260 k-points) to 1.8 min (bands at 320 k-points) on 16 vCPUs (Intel Xeon), summing to 7.1 min.", "BoltzTraP2, band interpolation and Boltzmann transport, 3 runs (10 atoms, 4 bands): from 5 s (260 irreducible k-points) to 15 s (2,052 irreducible k-points) on 4 vCPUs (AMD EPYC), summing to 26 s.", "Together these used 1.9 vCPU-hours."]}}